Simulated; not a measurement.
{"series": "dissociative adsorption, as the cover of the other sites changes (reaction: GeH₃Cl(g) → GeH₃* + Cl*; crystal: Si; face: (001)-2×1; at the two atoms of one dimer (bare Si and bare Si))", "what_changes": "the cover of the other sites", "about": "These values are gathered from the members' own records, and the series may have further members that aren't given here. A pair of members is compared in the methods that have both. The methods disagree on it if two put it in opposite orders, each by more than any stated margin, and it's otherwise too close to tell if one is within that margin. Signs are counted likewise. A percentage is null where the mean size is within the margin. Agreement between methods doesn't show that they're right.", "quantities": [{"quantity": "the barrier from the lowest earlier minimum on the surface to the saddle, in eV", "methods_and_checks": ["Plane-wave PAW DFT on slabs in VASP 6.6.1, with no zero-point terms. A learned potential proposed the structures, r²SCAN+rVV10 converged them, and any other method is a single point on those. This sort of step missed our check against measurements. Against 3 measured activation energies of hydrides' and HCl's sticking on Si(001) and Ge(001), with zero-point terms added and the lowest of our mechanisms for each, r²SCAN+rVV10 was off by 0.33 eV on average (98% of their mean size), and too low in each. On the same structures the error was 0.26 eV (77%) in HSE06-D3(BJ), 0.21 eV (62%) in rev-vdW-DF2, 0.19 eV (57%) in RPBE. An apparent activation energy of sticking is only a rough measure of the saddle's energy from the gas. These checks, and any counts of repeated searches, are from calculations in our DFT code, another code. On our DFT code's structures for 81 cases, VASP's barriers and energies differed from that code's by a mean 0.016 eV in r²SCAN+rVV10 (1.4% of their mean size), by 0.009 eV or less in HSE06-D3(BJ) and RPBE (under 1%), and by 0.031 eV in rev-vdW-DF2 (3%). In the 38 quickest of 64 cases that were repeated whole, r²SCAN+rVV10's values differed by a median 0.013 eV (1%). But three of those searches ended with another path or site, and had values up to fourfold, or 1.5 eV, apart. RPBE has no dispersion term, so can put a state that dispersion binds, as it does a large adsorbed molecule, far too high. The methods' agreement is therefore also counted without it. A value “on a cluster” is a hybrid's on the slab, corrected to the named method on a cluster that is cut from it, and so isn't independent of that hybrid's."], "members": [{"member": "Cl", "r²SCAN+rVV10": 0.15, "HSE06-D3(BJ)": 0.14, "rev-vdW-DF2": 0.15, "RPBE": 0.14, "ωB97M-V on a cluster": 0.27}, {"member": "H", "r²SCAN+rVV10": 0.12, "HSE06-D3(BJ)": 0.1, "rev-vdW-DF2": 0.12, "RPBE": 0.08, "ωB97M-V on a cluster": 0.21}], "agreement": {"margin": 0.03, "all methods but RPBE and ωB97M-V on a cluster": {"on_each_member's_sign": {"agree": 2, "disagree": 0}, "on_each_pair's_order": {"agree": 0, "disagree": 0, "too_close_to_tell": 1}}, "all methods": {"on_each_member's_sign": {"agree": 2, "disagree": 0}, "on_each_pair's_order": {"agree": 0, "disagree": 0, "too_close_to_tell": 1}}, "HSE06-D3(BJ) against r²SCAN+rVV10": {"on_each_member's_sign": {"agree": 2, "disagree": 0}, "on_each_pair's_order": {"agree": 0, "disagree": 0, "too_close_to_tell": 1}, "mean_difference": -0.015, "mean_absolute_difference_as_percent_of_the_mean_size": 11.1, "mean_absolute_difference_in_changes_between_members_as_percent_of_their_mean_size": null}, "rev-vdW-DF2 against r²SCAN+rVV10": {"on_each_member's_sign": {"agree": 2, "disagree": 0}, "on_each_pair's_order": {"agree": 0, "disagree": 0, "too_close_to_tell": 1}, "mean_difference": 0.0, "mean_absolute_difference_as_percent_of_the_mean_size": 0.0, "mean_absolute_difference_in_changes_between_members_as_percent_of_their_mean_size": null}, "RPBE against r²SCAN+rVV10": {"on_each_member's_sign": {"agree": 2, "disagree": 0}, "on_each_pair's_order": {"agree": 0, "disagree": 0, "too_close_to_tell": 1}, "mean_difference": -0.025, "mean_absolute_difference_as_percent_of_the_mean_size": 18.5, "mean_absolute_difference_in_changes_between_members_as_percent_of_their_mean_size": null}, "ωB97M-V on a cluster against r²SCAN+rVV10": {"on_each_member's_sign": {"agree": 2, "disagree": 0}, "on_each_pair's_order": {"agree": 0, "disagree": 0, "too_close_to_tell": 1}, "mean_difference": 0.105, "mean_absolute_difference_as_percent_of_the_mean_size": 77.8, "mean_absolute_difference_in_changes_between_members_as_percent_of_their_mean_size": null}}}, {"quantity": "the largest rise on the whole way from the reactants to the products, any desorption included, in eV", "methods_and_checks": ["Plane-wave PAW DFT on slabs in VASP 6.6.1, with no zero-point terms. A learned potential proposed the structures, r²SCAN+rVV10 converged them, and any other method is a single point on those. This sort of step missed our check against measurements. Against 3 measured activation energies of hydrides' and HCl's sticking on Si(001) and Ge(001), with zero-point terms added and the lowest of our mechanisms for each, r²SCAN+rVV10 was off by 0.33 eV on average (98% of their mean size), and too low in each. On the same structures the error was 0.26 eV (77%) in HSE06-D3(BJ), 0.21 eV (62%) in rev-vdW-DF2, 0.19 eV (57%) in RPBE. An apparent activation energy of sticking is only a rough measure of the saddle's energy from the gas. These checks, and any counts of repeated searches, are from calculations in our DFT code, another code. On our DFT code's structures for 81 cases, VASP's barriers and energies differed from that code's by a mean 0.016 eV in r²SCAN+rVV10 (1.4% of their mean size), by 0.009 eV or less in HSE06-D3(BJ) and RPBE (under 1%), and by 0.031 eV in rev-vdW-DF2 (3%). In the 38 quickest of 64 cases that were repeated whole, r²SCAN+rVV10's values differed by a median 0.013 eV (1%). But three of those searches ended with another path or site, and had values up to fourfold, or 1.5 eV, apart. RPBE has no dispersion term, so can put a state that dispersion binds, as it does a large adsorbed molecule, far too high. The methods' agreement is therefore also counted without it. A value “on a cluster” is a hybrid's on the slab, corrected to the named method on a cluster that is cut from it, and so isn't independent of that hybrid's."], "members": [{"member": "Cl", "r²SCAN+rVV10": 0.15, "HSE06-D3(BJ)": 0.14, "rev-vdW-DF2": 0.15, "RPBE": 0.14, "ωB97M-V on a cluster": 0.27}, {"member": "H", "r²SCAN+rVV10": 0.12, "HSE06-D3(BJ)": 0.1, "rev-vdW-DF2": 0.12, "RPBE": 0.08, "ωB97M-V on a cluster": 0.21}], "agreement": {"margin": 0.03, "all methods but RPBE and ωB97M-V on a cluster": {"on_each_member's_sign": {"agree": 2, "disagree": 0}, "on_each_pair's_order": {"agree": 0, "disagree": 0, "too_close_to_tell": 1}}, "all methods": {"on_each_member's_sign": {"agree": 2, "disagree": 0}, "on_each_pair's_order": {"agree": 0, "disagree": 0, "too_close_to_tell": 1}}, "HSE06-D3(BJ) against r²SCAN+rVV10": {"on_each_member's_sign": {"agree": 2, "disagree": 0}, "on_each_pair's_order": {"agree": 0, "disagree": 0, "too_close_to_tell": 1}, "mean_difference": -0.015, "mean_absolute_difference_as_percent_of_the_mean_size": 11.1, "mean_absolute_difference_in_changes_between_members_as_percent_of_their_mean_size": null}, "rev-vdW-DF2 against r²SCAN+rVV10": {"on_each_member's_sign": {"agree": 2, "disagree": 0}, "on_each_pair's_order": {"agree": 0, "disagree": 0, "too_close_to_tell": 1}, "mean_difference": 0.0, "mean_absolute_difference_as_percent_of_the_mean_size": 0.0, "mean_absolute_difference_in_changes_between_members_as_percent_of_their_mean_size": null}, "RPBE against r²SCAN+rVV10": {"on_each_member's_sign": {"agree": 2, "disagree": 0}, "on_each_pair's_order": {"agree": 0, "disagree": 0, "too_close_to_tell": 1}, "mean_difference": -0.025, "mean_absolute_difference_as_percent_of_the_mean_size": 18.5, "mean_absolute_difference_in_changes_between_members_as_percent_of_their_mean_size": null}, "ωB97M-V on a cluster against r²SCAN+rVV10": {"on_each_member's_sign": {"agree": 2, "disagree": 0}, "on_each_pair's_order": {"agree": 0, "disagree": 0, "too_close_to_tell": 1}, "mean_difference": 0.105, "mean_absolute_difference_as_percent_of_the_mean_size": 77.8, "mean_absolute_difference_in_changes_between_members_as_percent_of_their_mean_size": null}}}, {"quantity": "the saddle's energy from the gas, in eV", "methods_and_checks": ["Plane-wave PAW DFT on slabs in VASP 6.6.1, with no zero-point terms. A learned potential proposed the structures, r²SCAN+rVV10 converged them, and any other method is a single point on those. This sort of step missed our check against measurements. Against 3 measured activation energies of hydrides' and HCl's sticking on Si(001) and Ge(001), with zero-point terms added and the lowest of our mechanisms for each, r²SCAN+rVV10 was off by 0.33 eV on average (98% of their mean size), and too low in each. On the same structures the error was 0.26 eV (77%) in HSE06-D3(BJ), 0.21 eV (62%) in rev-vdW-DF2, 0.19 eV (57%) in RPBE. An apparent activation energy of sticking is only a rough measure of the saddle's energy from the gas. These checks, and any counts of repeated searches, are from calculations in our DFT code, another code. On our DFT code's structures for 81 cases, VASP's barriers and energies differed from that code's by a mean 0.016 eV in r²SCAN+rVV10 (1.4% of their mean size), by 0.009 eV or less in HSE06-D3(BJ) and RPBE (under 1%), and by 0.031 eV in rev-vdW-DF2 (3%). In the 38 quickest of 64 cases that were repeated whole, r²SCAN+rVV10's values differed by a median 0.013 eV (1%). But three of those searches ended with another path or site, and had values up to fourfold, or 1.5 eV, apart. RPBE has no dispersion term, so can put a state that dispersion binds, as it does a large adsorbed molecule, far too high. The methods' agreement is therefore also counted without it. A value “on a cluster” is a hybrid's on the slab, corrected to the named method on a cluster that is cut from it, and so isn't independent of that hybrid's."], "members": [{"member": "Cl", "r²SCAN+rVV10": -0.73, "HSE06-D3(BJ)": -0.89, "rev-vdW-DF2": -0.74, "RPBE": -0.03, "ωB97M-V on a cluster": -0.75}, {"member": "H", "r²SCAN+rVV10": -0.43, "HSE06-D3(BJ)": -0.55, "rev-vdW-DF2": -0.43, "RPBE": 0.1, "ωB97M-V on a cluster": -0.45}], "agreement": {"margin": 0.03, "all methods but RPBE and ωB97M-V on a cluster": {"on_each_member's_sign": {"agree": 2, "disagree": 0}, "on_each_pair's_order": {"agree": 1, "disagree": 0}}, "all methods": {"on_each_member's_sign": {"agree": 0, "disagree": 1, "too_close_to_tell": 1}, "on_each_pair's_order": {"agree": 1, "disagree": 0}}, "HSE06-D3(BJ) against r²SCAN+rVV10": {"on_each_member's_sign": {"agree": 2, "disagree": 0}, "on_each_pair's_order": {"agree": 1, "disagree": 0}, "mean_difference": -0.14, "mean_absolute_difference_as_percent_of_the_mean_size": 24.1, "mean_absolute_difference_in_changes_between_members_as_percent_of_their_mean_size": 13.3}, "rev-vdW-DF2 against r²SCAN+rVV10": {"on_each_member's_sign": {"agree": 2, "disagree": 0}, "on_each_pair's_order": {"agree": 1, "disagree": 0}, "mean_difference": -0.005, "mean_absolute_difference_as_percent_of_the_mean_size": 0.9, "mean_absolute_difference_in_changes_between_members_as_percent_of_their_mean_size": 3.3}, "RPBE against r²SCAN+rVV10": {"on_each_member's_sign": {"agree": 0, "disagree": 1, "too_close_to_tell": 1}, "on_each_pair's_order": {"agree": 1, "disagree": 0}, "mean_difference": 0.615, "mean_absolute_difference_as_percent_of_the_mean_size": 106.0, "mean_absolute_difference_in_changes_between_members_as_percent_of_their_mean_size": 56.7}, "ωB97M-V on a cluster against r²SCAN+rVV10": {"on_each_member's_sign": {"agree": 2, "disagree": 0}, "on_each_pair's_order": {"agree": 1, "disagree": 0}, "mean_difference": -0.02, "mean_absolute_difference_as_percent_of_the_mean_size": 3.4, "mean_absolute_difference_in_changes_between_members_as_percent_of_their_mean_size": 0.0}}}, {"quantity": "the adsorption energy, in eV", "methods_and_checks": ["Plane-wave PAW DFT on slabs in VASP 6.6.1, with no zero-point terms. A learned potential proposed the structures, r²SCAN+rVV10 converged them, and any other method is a single point on those. This sort of step missed our check against measurements. Against 3 measured activation energies of hydrides' and HCl's sticking on Si(001) and Ge(001), with zero-point terms added and the lowest of our mechanisms for each, r²SCAN+rVV10 was off by 0.33 eV on average (98% of their mean size), and too low in each. On the same structures the error was 0.26 eV (77%) in HSE06-D3(BJ), 0.21 eV (62%) in rev-vdW-DF2, 0.19 eV (57%) in RPBE. An apparent activation energy of sticking is only a rough measure of the saddle's energy from the gas. These checks, and any counts of repeated searches, are from calculations in our DFT code, another code. On our DFT code's structures for 81 cases, VASP's barriers and energies differed from that code's by a mean 0.016 eV in r²SCAN+rVV10 (1.4% of their mean size), by 0.009 eV or less in HSE06-D3(BJ) and RPBE (under 1%), and by 0.031 eV in rev-vdW-DF2 (3%). In the 38 quickest of 64 cases that were repeated whole, r²SCAN+rVV10's values differed by a median 0.013 eV (1%). But three of those searches ended with another path or site, and had values up to fourfold, or 1.5 eV, apart. RPBE has no dispersion term, so can put a state that dispersion binds, as it does a large adsorbed molecule, far too high. The methods' agreement is therefore also counted without it. A value “on a cluster” is a hybrid's on the slab, corrected to the named method on a cluster that is cut from it, and so isn't independent of that hybrid's."], "members": [{"member": "Cl", "r²SCAN+rVV10": -0.89, "HSE06-D3(BJ)": -1.03, "rev-vdW-DF2": -0.89, "RPBE": -0.17, "ωB97M-V on a cluster": -1.02}, {"member": "H", "r²SCAN+rVV10": -0.55, "HSE06-D3(BJ)": -0.66, "rev-vdW-DF2": -0.55, "RPBE": 0.01, "ωB97M-V on a cluster": -0.66}], "agreement": {"margin": 0.03, "all methods but RPBE and ωB97M-V on a cluster": {"on_each_member's_sign": {"agree": 2, "disagree": 0}, "on_each_pair's_order": {"agree": 1, "disagree": 0}}, "all methods": {"on_each_member's_sign": {"agree": 1, "disagree": 0, "too_close_to_tell": 1}, "on_each_pair's_order": {"agree": 1, "disagree": 0}}, "HSE06-D3(BJ) against r²SCAN+rVV10": {"on_each_member's_sign": {"agree": 2, "disagree": 0}, "on_each_pair's_order": {"agree": 1, "disagree": 0}, "mean_difference": -0.125, "mean_absolute_difference_as_percent_of_the_mean_size": 17.4, "mean_absolute_difference_in_changes_between_members_as_percent_of_their_mean_size": 8.8}, "rev-vdW-DF2 against r²SCAN+rVV10": {"on_each_member's_sign": {"agree": 2, "disagree": 0}, "on_each_pair's_order": {"agree": 1, "disagree": 0}, "mean_difference": 0.0, "mean_absolute_difference_as_percent_of_the_mean_size": 0.0, "mean_absolute_difference_in_changes_between_members_as_percent_of_their_mean_size": 0.0}, "RPBE against r²SCAN+rVV10": {"on_each_member's_sign": {"agree": 1, "disagree": 0, "too_close_to_tell": 1}, "on_each_pair's_order": {"agree": 1, "disagree": 0}, "mean_difference": 0.64, "mean_absolute_difference_as_percent_of_the_mean_size": 88.9, "mean_absolute_difference_in_changes_between_members_as_percent_of_their_mean_size": 47.1}, "ωB97M-V on a cluster against r²SCAN+rVV10": {"on_each_member's_sign": {"agree": 2, "disagree": 0}, "on_each_pair's_order": {"agree": 1, "disagree": 0}, "mean_difference": -0.12, "mean_absolute_difference_as_percent_of_the_mean_size": 16.7, "mean_absolute_difference_in_changes_between_members_as_percent_of_their_mean_size": 5.9}}}, {"quantity": "the reaction energy, in eV", "methods_and_checks": ["Plane-wave PAW DFT on slabs in VASP 6.6.1, with no zero-point terms. A learned potential proposed the structures, r²SCAN+rVV10 converged them, and any other method is a single point on those. This sort of step missed our check against measurements. Against 3 measured activation energies of hydrides' and HCl's sticking on Si(001) and Ge(001), with zero-point terms added and the lowest of our mechanisms for each, r²SCAN+rVV10 was off by 0.33 eV on average (98% of their mean size), and too low in each. On the same structures the error was 0.26 eV (77%) in HSE06-D3(BJ), 0.21 eV (62%) in rev-vdW-DF2, 0.19 eV (57%) in RPBE. An apparent activation energy of sticking is only a rough measure of the saddle's energy from the gas. These checks, and any counts of repeated searches, are from calculations in our DFT code, another code. On our DFT code's structures for 81 cases, VASP's barriers and energies differed from that code's by a mean 0.016 eV in r²SCAN+rVV10 (1.4% of their mean size), by 0.009 eV or less in HSE06-D3(BJ) and RPBE (under 1%), and by 0.031 eV in rev-vdW-DF2 (3%). In the 38 quickest of 64 cases that were repeated whole, r²SCAN+rVV10's values differed by a median 0.013 eV (1%). But three of those searches ended with another path or site, and had values up to fourfold, or 1.5 eV, apart. RPBE has no dispersion term, so can put a state that dispersion binds, as it does a large adsorbed molecule, far too high. The methods' agreement is therefore also counted without it. A value “on a cluster” is a hybrid's on the slab, corrected to the named method on a cluster that is cut from it, and so isn't independent of that hybrid's."], "members": [{"member": "Cl", "r²SCAN+rVV10": -2.84, "HSE06-D3(BJ)": -2.94, "rev-vdW-DF2": -2.62, "RPBE": -1.83, "ωB97M-V on a cluster": -2.89}, {"member": "H", "r²SCAN+rVV10": -2.87, "HSE06-D3(BJ)": -2.97, "rev-vdW-DF2": -2.67, "RPBE": -2.12, "ωB97M-V on a cluster": -2.93}], "agreement": {"margin": 0.03, "all methods but RPBE and ωB97M-V on a cluster": {"on_each_member's_sign": {"agree": 2, "disagree": 0}, "on_each_pair's_order": {"agree": 0, "disagree": 0, "too_close_to_tell": 1}}, "all methods": {"on_each_member's_sign": {"agree": 2, "disagree": 0}, "on_each_pair's_order": {"agree": 0, "disagree": 0, "too_close_to_tell": 1}}, "HSE06-D3(BJ) against r²SCAN+rVV10": {"on_each_member's_sign": {"agree": 2, "disagree": 0}, "on_each_pair's_order": {"agree": 0, "disagree": 0, "too_close_to_tell": 1}, "mean_difference": -0.1, "mean_absolute_difference_as_percent_of_the_mean_size": 3.5, "mean_absolute_difference_in_changes_between_members_as_percent_of_their_mean_size": 0.0}, "rev-vdW-DF2 against r²SCAN+rVV10": {"on_each_member's_sign": {"agree": 2, "disagree": 0}, "on_each_pair's_order": {"agree": 0, "disagree": 0, "too_close_to_tell": 1}, "mean_difference": 0.21, "mean_absolute_difference_as_percent_of_the_mean_size": 7.4, "mean_absolute_difference_in_changes_between_members_as_percent_of_their_mean_size": 66.7}, "RPBE against r²SCAN+rVV10": {"on_each_member's_sign": {"agree": 2, "disagree": 0}, "on_each_pair's_order": {"agree": 0, "disagree": 0, "too_close_to_tell": 1}, "mean_difference": 0.88, "mean_absolute_difference_as_percent_of_the_mean_size": 30.8, "mean_absolute_difference_in_changes_between_members_as_percent_of_their_mean_size": 866.7}, "ωB97M-V on a cluster against r²SCAN+rVV10": {"on_each_member's_sign": {"agree": 2, "disagree": 0}, "on_each_pair's_order": {"agree": 0, "disagree": 0, "too_close_to_tell": 1}, "mean_difference": -0.055, "mean_absolute_difference_as_percent_of_the_mean_size": 1.9, "mean_absolute_difference_in_changes_between_members_as_percent_of_their_mean_size": 33.3}}}]}